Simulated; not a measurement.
{"formula": "C22H28Br2N4O2PtS2", "space_group": "P-1", "property": "orbital make-up of the electronic states", "method": {"name": "r²SCAN+rVV10, with Löwdin's projections of the states", "program": "our DFT code", "known_error": "In our tests on 61 crystals, our DFT code and VASP agreed within 0.05 eV on a centre and 1 point on a share nine times in ten, but another choice of orbitals often changes a share by 10 to 60% of itself, and typically moves a centre by 0.1 eV, or by 0.3 for an early metal's d and 0.7 for a metal's p."}, "notes": ["Our DFT code projects the states on free atoms' orbitals, made orthogonal by Löwdin's method, and our own script averages over energy, so counts and shares are approximate.", "A shell's centre is the mean energy of the middle 80% of its filled states, over all its element's atoms, and its marks are the means around their 10% and 90% points. Its count includes its share of the bonds, so a formally empty shell has one too.", "Energies are from the valence-band top, and states are counted down to −12 eV. A shell may have gaps between its marks, so its centre is a mean and needn't be a level. Weight in a distant band can pull a mark far out, and the centre too.", "The shares of the highest filled and the lowest empty state are means over any states that are degenerate with them. Those within 0.3 eV can differ, since a flatter band nearby can outweigh that state.", "The rest of the states lies in shells that aren't named, such as most elements' outer s, or in no orbital, as between the atoms. Most metals' empty p shells aren't projected on, so their neighbours' counts and shares take in part of that weight.", "These states are calculated without spin–orbit coupling, which would split Br 4p and Pt 5d.", "The remaining notes are on the crystal's structure and ground state.", "In a crystal of molecules, the gap in r²SCAN+rVV10 was typically 35 to 45% narrower than by G₀W₀ in our tests.", "With spin–orbit coupling a gap in r²SCAN+rVV10 is usually too narrow, so it needn't be nearer the real one than the gap without."], "caution": "Some of these results are doubtful; see the notes after them.", "structure": {"cell": {"a": 8.366, "b": 8.76, "c": 9.72, "alpha": 104.89, "beta": 111.53, "gamma": 97.87}, "sites": [["N", "2i", 0.0826, 0.2737, 0.6726], ["N", "2i", 0.1281, 0.9576, 0.3746], ["H", "2i", 0.0048, 0.2597, 0.5583], ["H", "2i", 0.1545, 0.0477, 0.3316], ["H", "2i", 0.1398, 0.5693, 0.6352], ["H", "2i", 0.1588, 0.5548, 0.1439], ["H", "2i", 0.2167, 0.4825, 0.8704], ["H", "2i", 0.2629, 0.4456, 0.5668], ["H", "2i", 0.2492, 0.7575, 0.0306], ["H", "2i", 0.355, 0.3709, 0.8134], ["H", "2i", 0.3455, 0.5751, 0.415], ["H", "2i", 0.378, 0.2095, 0.4267], ["H", "2i", 0.4181, 0.7378, 0.8733], ["H", "2i", 0.4379, 0.7392, 0.6999], ["H", "2i", 0.4654, 0.0286, 0.8129], ["H", "2i", 0.4578, 0.3844, 0.1956], ["Pt", "1a", 0, 0, 0], ["C", "2i", 0.0252, 0.1622, 0.7252], ["C", "2i", 0.2354, 0.4139, 0.7684], ["C", "2i", 0.2368, 0.9699, 0.5262], ["C", "2i", 0.2567, 0.5211, 0.6728], ["C", "2i", 0.281, 0.6514, 0.2124], ["C", "2i", 0.3328, 0.7636, 0.1484], ["C", "2i", 0.3864, 0.6624, 0.3652], ["C", "2i", 0.4021, 0.1042, 0.6106], ["C", "2i", 0.4236, 0.6611, 0.7678], ["C", "2i", 0.4563, 0.2154, 0.5458], ["C", "2i", 0.491, 0.8845, 0.2358], ["O", "2i", 0.1984, 0.8736, 0.5881], ["S", "2i", 0.1426, 0.1735, 0.9141], ["Br", "2i", 0.0541, 0.247, 0.2181]], "relaxed_in": "r²SCAN+rVV10", "starting_structure": "a measured one from the Crystallography Open Database"}, "values": {"filled_shells": {"N 2p": {"electrons_per_atom": 3.5, "centre_eV": -6.26, "lower_mark_eV": -10.4, "upper_mark_eV": -1.5}, "H 1s": {"electrons_per_atom": 0.7, "centre_eV": -5.75, "lower_mark_eV": -10.2, "upper_mark_eV": -2.8}, "Pt 5d": {"electrons_per_atom": 8.8, "centre_eV": -1.8, "lower_mark_eV": -4.5, "upper_mark_eV": -0.1}, "C 2p": {"electrons_per_atom": 2.8, "centre_eV": -5.1, "lower_mark_eV": -9.4, "upper_mark_eV": -1.8}, "O 2p": {"electrons_per_atom": 4.6, "centre_eV": -3.86, "lower_mark_eV": -7.3, "upper_mark_eV": -1.5}, "S 3p": {"electrons_per_atom": 4.2, "centre_eV": -2.67, "lower_mark_eV": -6.2, "upper_mark_eV": -0.4}, "Br 4p": {"electrons_per_atom": 5.4, "centre_eV": -1.89, "lower_mark_eV": -4.2, "upper_mark_eV": -0.4}}, "shares_within_0.3_eV_of_the_valence_band_top_percent": {"Pt 5d": 43, "Br 4p": 24, "S 3p": 20, "N 2p": 7, "C 2p": 3, "H 1s": 1, "O 2p": 1, "the rest": 1}, "shares_within_0.3_eV_of_the_conduction_band_bottom_percent": {"C 2p": 51, "O 2p": 11, "Pt 5d": 10, "S 3p": 9, "Br 4p": 7, "N 2p": 6, "H 1s": 1, "the rest": 5}, "shares_of_the_highest_filled_state_percent": {"S 3p": 43, "Pt 5d": 36, "N 2p": 12, "C 2p": 4, "O 2p": 2, "H 1s": 1, "Br 4p": 1, "the rest": 1}, "shares_of_the_lowest_empty_state_percent": {"C 2p": 67, "O 2p": 14, "S 3p": 7, "N 2p": 7, "H 1s": 1, "Br 4p": 1, "the rest": 4}}, "ground_state": {"method": "r²SCAN+rVV10", "program": "our DFT code", "energy_above_hull_meV_per_atom": 168, "magnetic_order": "none"}, "notes_on_the_results": {"notes": ["What a shell has below the lowest energy that is counted, as in the 2s bands of N, O and F, is left out, so its count can be short. That limit may run through a band here, so the marks and centres of N 2p and H 1s may depend on it."]}, "run_times": {"this_property": ["Our DFT code, r²SCAN+rVV10 single point with density of states (61 atoms, 36 k-points, 392-point k-mesh for the density of states): 3.4 min on 16 vCPUs (Intel Xeon)."]}}